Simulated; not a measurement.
{"material": "amorphous SiO₂/largely crystalline HfO₂ with an oxide layer of 75% V and 25% Ge", "family": "dipole layers between amorphous silica and largely crystalline hafnia", "design": {"dopant": "Ge", "codopant": "V", "share": 75}, "added_cations_1e14_per_cm2": {"Ge": 1.81, "V": 5.44}, "method": "Learned potentials made this structure. NEP89 quenched the two films, and PET-MAD relaxed them, and then, with every mass set to 25 u, melted the middle of the stack at 5000 K, held it at 3200 K for 4.5 ps, cooled it to 1400 K in 9 ps and then to 100 K, and relaxed it. r²SCAN at 500 eV (PAW, Γ point, dipole correction) then relaxed it for up to 12 steps, towards 0.12 eV/Å. Atoms tagged 0 stayed where the potentials put them, and those tagged 2 moved as one body. The undoped stacks' and crystalline oxides' values were calculated beforehand in the DFT code, with the same PAW files. A threshold shift is the vacuum step of a blank, which is the same stack with a layer of HfO₂, less this stack's.", "check_against_measurements": "This method missed its check: for six elements, differences between mean shifts were 0.32 V off, where 0.25 was allowed and predicting no change gives 0.44. That supports a large change's direction, and not its size. The other quantities are unchecked. No measured shift was compared for Ge. No measured shift was compared for V.", "limits": "There is no silicon channel, gate metal or fixed charge, and the layer was put at the interface by hand. The potentials have no explicit long-range electrostatics. PET-MAD's energies favour large dipoles more than r²SCAN's do, so it probably exaggerates differences between layers. The slab's free faces can set its gap. The melt's height is fixed by an assumed volume for each oxide, which the added thickness mostly repeats.", "note": "This is one small glass. Its step scatters from glass to glass by 0.6 to 1.2 V, depending on the layer, so only the mean of many is a prediction. A state's shares are as the DFT code divides it among the atoms, and another division would give other shares.", "zero_of_the_shifts": "The blank only adds HfO₂ to HfO₂, which should shift nothing, yet its vacuum step lies 0.26 ± 0.05 V from that of the stack with no layer, for an unknown cause. So the zero of these shifts is unsure by about that much, and those from the blank were mostly more negative than the measured ones.", "threshold_shift_of_all_cells_V": {"mean": -0.283, "standard_error": 0.065, "cells": 126, "mean_from_the_stack_with_no_layer": -0.012}, "r2SCAN": {"vacuum_step_hafnia_less_silica_eV": -2.102, "slab_gap_eV": 2.575, "highest_filled_state_shares": {"O": 0.95, "Si": 0.0, "Hf": 0.04, "V": 0.0, "Ge": 0.0}, "lowest_empty_state_shares": {"O": 0.25, "Si": 0.0, "Hf": 0.01, "V": 0.73, "Ge": 0.0}, "threshold_shift_V": 0.179, "largest_force_left_eV_per_angstrom": 0.065, "dopants": {"Ge": {"effective_coordination_number": 4.25, "oxygen_bond_angstrom": 1.792, "share_of_its_oxygens_on_Si": 0.0, "share_of_its_oxygens_on_Hf": 0.78}, "V": {"effective_coordination_number": 3.78, "oxygen_bond_angstrom": 1.712, "share_of_its_oxygens_on_Si": 0.05, "share_of_its_oxygens_on_Hf": 0.55}}, "Si_O_Si_bridges": 47, "oxygens_on_one_Si": 2, "O_O_bonds": 0}, "structure_from_the_learned_potentials": {"cell_angstrom": [10.5, 10.5, 30.0], "elements": "O O O O O Si O Si O O O O Si O Si O Si O Si O O O O Si O Si Si Si O Si O O O Si O Si Si O Si Si O O Si O O Si O Si O O O O O O O Si Si O O O O Si O O O O O O Si O O Si O O O O Hf O Hf Hf Hf Hf O O O O O O O Hf O O O O O O Hf O Hf Hf O O O O O O Hf O O O O Hf O Hf O O O Hf O Hf O O O O Hf O O O O O Hf Hf Hf O O Hf Hf O O Hf O Hf Hf Hf O O O V V O O O V O Ge O O O O O V O O O O O O O Ge V V", "tags": "111010001010100110011111111010010001111111010010001100111010000001000010112111222221212221211121221211112122112121212222221122122212111112112112111111111111111111111111111", "positions_angstrom": [[4.091, 1.785, 10.467], [2.644, 7.81, 10.13], [5.581, 5.808, 11.568], [7.817, 4.798, 8.14], [10.343, 4.15, 12.322], [1.522, 1.25, 6.389], [5.402, 3.393, 7.883], [4.64, 0.647, 6.52], [5.973, 10.241, 12.971], [2.52, 8.545, 5.569], [3.971, 4.647, 9.914], [1.077, 5.396, 6.869], [4.441, 0.449, 9.6], [9.558, 6.74, 8.101], [8.636, 4.002, 6.983], [9.463, 0.947, 9.364], [2.871, 7.745, 11.751], [3.071, 0.876, 6.275], [10.462, 2.067, 8.742], [4.054, 8.676, 12.374], [1.621, 8.414, 12.511], [7.469, 6.65, 9.847], [3.664, 0.855, 12.871], [9.572, 5.482, 11.774], [9.951, 1.479, 11.908], [0.039, 8.53, 12.246], [4.407, 9.975, 13.309], [1.106, 8.886, 6.286], [8.023, 5.639, 12.238], [4.436, 5.568, 5.888], [0.708, 10.421, 5.826], [0.533, 2.914, 9.991], [4.964, 9.688, 5.886], [10.241, 6.297, 6.681], [1.336, 2.779, 5.783], [6.565, 9.687, 11.567], [4.18, 5.044, 11.474], [7.886, 0.031, 11.256], [3.468, 2.17, 11.935], [9.405, 0.315, 10.86], [3.088, 6.142, 11.998], [9.606, 5.208, 10.173], [2.011, 4.146, 6.416], [10.244, 9.414, 10.888], [1.316, 8.785, 7.913], [4.153, 4.334, 8.367], [1.886, 2.449, 12.099], [5.995, 3.208, 6.358], [0.04, 7.7, 5.903], [4.352, 5.691, 7.508], [10.159, 6.955, 12.096], [9.854, 9.459, 13.367], [7.597, 3.036, 6.252], [9.241, 5.176, 6.014], [3.001, 10.228, 9.436], [0.406, 2.786, 11.601], [6.973, 6.566, 11.398], [9.753, 3.099, 7.724], [6.895, 8.123, 11.81], [5.626, 4.54, 5.493], [3.855, 8.33, 7.808], [4.02, 8.399, 6.178], [4.667, 7.1, 5.442], [5.421, 1.825, 5.754], [1.115, 1.322, 7.934], [5.513, 10.003, 10.367], [2.792, 3.655, 7.769], [5.012, 0.698, 8.104], [2.661, 8.774, 8.83], [3.067, 4.83, 5.374], [4.109, 3.64, 12.3], [8.626, 5.834, 9.069], [4.018, 0.761, 19.312], [10.386, 2.954, 18.532], [2.254, 1.938, 24.625], [3.232, 9.537, 17.428], [3.791, 9.706, 20.412], [0.515, 5.74, 19.217], [7.504, 8.336, 24.198], [2.252, 5.75, 23.103], [0.504, 8.337, 24.201], [0.504, 3.086, 24.2], [7.504, 6.863, 22.81], [7.668, 5.488, 18.967], [0.503, 9.588, 22.616], [9.179, 5.45, 21.005], [0.504, 1.615, 22.81], [5.755, 7.191, 24.624], [0.504, 4.338, 22.618], [5.773, 6.597, 18.92], [9.252, 9.63, 24.571], [5.136, 7.679, 16.97], [2.211, 3.11, 20.281], [10.026, 7.992, 17.997], [9.253, 1.938, 24.624], [6.149, 5.524, 17.104], [4.004, 8.336, 24.201], [7.503, 1.613, 22.81], [5.796, 1.411, 18.907], [5.753, 5.75, 23.102], [7.261, 7.978, 19.359], [3.316, 6.822, 14.946], [5.866, 5.536, 20.873], [9.445, 8.329, 20.666], [2.253, 7.189, 24.626], [5.84, 10.406, 20.825], [5.753, 0.5, 23.1], [9.254, 7.189, 24.626], [5.704, 2.91, 20.448], [0.46, 7.434, 15.291], [4.002, 4.336, 22.619], [0.518, 9.725, 20.482], [7.503, 9.587, 22.614], [2.494, 6.69, 19.275], [4.002, 9.586, 22.617], [4.751, 1.994, 15.111], [2.251, 9.631, 24.574], [2.253, 0.501, 23.101], [0.504, 6.864, 22.811], [9.254, 0.501, 23.099], [5.753, 1.94, 24.625], [5.753, 4.382, 24.576], [9.174, 2.903, 20.63], [9.268, 0.35, 21.06], [7.503, 3.085, 24.201], [4.004, 1.614, 22.811], [2.243, 6.755, 17.37], [4.003, 6.862, 22.814], [7.501, 4.337, 22.617], [2.25, 4.381, 24.577], [7.433, 4.123, 20.496], [9.254, 5.75, 23.101], [7.693, 9.595, 20.495], [2.17, 0.257, 21.081], [2.308, 2.607, 16.625], [9.436, 0.244, 14.801], [3.921, 4.023, 20.528], [9.253, 4.379, 24.574], [2.342, 5.539, 21.009], [0.357, 3.312, 16.541], [5.754, 9.631, 24.574], [0.507, 4.111, 20.413], [9.206, 6.811, 19.409], [4.004, 3.085, 24.202], [7.395, 3.085, 18.457], [9.071, 4.63, 16.827], [4.134, 4.57, 15.793], [7.476, 4.29, 17.184], [4.854, 6.294, 15.705], [8.669, 8.986, 15.779], [4.369, 7.854, 19.665], [10.103, 2.067, 15.296], [6.503, 2.171, 14.62], [4.248, 9.673, 14.888], [1.793, 6.386, 15.745], [1.143, 4.811, 15.543], [7.814, 0.688, 19.12], [7.543, 0.855, 14.954], [5.697, 10.494, 17.352], [0.386, 10.062, 16.119], [3.937, 2.968, 16.317], [4.824, 2.808, 17.742], [0.071, 0.365, 18.933], [1.976, 8.465, 20.013], [6.7, 2.67, 13.139], [7.025, 3.464, 15.732], [5.869, 6.444, 14.528], [4.051, 5.318, 18.994], [9.407, 1.591, 19.392], [10.163, 8.561, 16.377], [4.591, 9.402, 16.623]]}, "structure_after_r2SCAN": {"cell_angstrom": [10.5, 10.5, 30.0], "elements": "O O O O O Si O Si O O O O Si O Si O Si O Si O O O O Si O Si Si Si O Si O O O Si O Si Si O Si Si O O Si O O Si O Si O O O O O O O Si Si O O O O Si O O O O O O Si O O Si O O O O Hf O Hf Hf Hf Hf O O O O O O O Hf O O O O O O Hf O Hf Hf O O O O O O Hf O O O O Hf O Hf O O O Hf O Hf O O O O Hf O O O O O Hf Hf Hf O O Hf Hf O O Hf O Hf Hf Hf O O O V V O O O V O Ge O O O O O V O O O O O O O Ge V V", "tags": "111010001010100110011111111010010001111111010010001100111010000001000010112111222221212221211121221211112122112121212222221122122212111112112112111111111111111111111111111", "positions_angstrom": [[4.184, 1.712, 10.523], [2.65, 7.768, 10.104], [5.661, 5.726, 11.57], [7.817, 4.798, 8.14], [10.396, 4.118, 12.301], [1.522, 1.25, 6.389], [5.402, 3.393, 7.883], [4.64, 0.647, 6.52], [5.992, 10.277, 12.911], [2.52, 8.545, 5.569], [4.002, 4.591, 9.928], [1.077, 5.396, 6.869], [4.495, 0.403, 9.604], [9.558, 6.74, 8.101], [8.636, 4.002, 6.983], [9.474, 0.942, 9.37], [2.945, 7.69, 11.709], [3.071, 0.876, 6.275], [10.462, 2.067, 8.742], [4.128, 8.647, 12.293], [1.715, 8.346, 12.511], [7.509, 6.666, 9.88], [3.647, 0.792, 12.923], [9.627, 5.441, 11.735], [10.037, 1.433, 11.897], [0.151, 8.467, 12.175], [4.448, 9.915, 13.28], [1.106, 8.886, 6.286], [8.106, 5.647, 12.259], [4.436, 5.568, 5.888], [0.708, 10.421, 5.826], [0.566, 2.9, 9.982], [4.964, 9.688, 5.886], [10.241, 6.297, 6.681], [1.336, 2.779, 5.783], [6.62, 9.65, 11.546], [4.252, 4.977, 11.482], [7.984, -0.068, 11.273], [3.527, 2.115, 11.965], [9.481, 0.283, 10.852], [3.171, 6.096, 11.981], [9.589, 5.138, 10.145], [2.011, 4.146, 6.416], [10.371, 9.41, 10.861], [1.316, 8.785, 7.913], [4.153, 4.334, 8.367], [1.953, 2.444, 12.079], [5.995, 3.208, 6.358], [0.04, 7.7, 5.903], [4.352, 5.691, 7.508], [10.261, 6.91, 11.968], [9.955, 9.317, 13.349], [7.597, 3.036, 6.252], [9.241, 5.176, 6.014], [3.037, 10.202, 9.477], [0.465, 2.754, 11.587], [7.023, 6.542, 11.43], [9.753, 3.099, 7.724], [6.901, 8.089, 11.871], [5.626, 4.54, 5.493], [3.855, 8.33, 7.808], [4.02, 8.399, 6.178], [4.667, 7.1, 5.442], [5.421, 1.825, 5.754], [1.115, 1.322, 7.934], [5.61, 9.952, 10.308], [2.792, 3.655, 7.769], [5.012, 0.698, 8.104], [2.661, 8.774, 8.83], [3.067, 4.83, 5.374], [4.197, 3.578, 12.328], [8.626, 5.834, 9.069], [4.267, 0.392, 19.295], [10.637, 2.634, 18.57], [2.508, 1.603, 24.635], [3.451, 9.241, 17.385], [4.041, 9.364, 20.425], [0.761, 5.402, 19.222], [7.758, 8.001, 24.208], [2.507, 5.415, 23.113], [0.758, 8.002, 24.211], [0.758, 2.75, 24.21], [7.758, 6.528, 22.82], [7.905, 5.16, 18.969], [0.757, 9.252, 22.626], [9.426, 5.125, 21.012], [0.759, 1.279, 22.821], [6.009, 6.856, 24.634], [0.758, 4.002, 22.628], [6.008, 6.287, 18.904], [9.506, 9.295, 24.582], [5.357, 7.401, 16.914], [2.471, 2.804, 20.297], [10.245, 7.61, 17.966], [9.507, 1.603, 24.634], [6.406, 5.244, 17.089], [4.259, 8.001, 24.212], [7.757, 1.278, 22.82], [6.024, 1.075, 18.89], [6.007, 5.414, 23.112], [7.499, 7.648, 19.389], [3.559, 6.513, 14.925], [6.103, 5.207, 20.879], [9.702, 8.014, 20.652], [2.508, 6.854, 24.637], [6.087, 10.063, 20.834], [6.007, 0.165, 23.11], [9.508, 6.854, 24.636], [5.941, 2.58, 20.45], [0.68, 7.095, 15.248], [4.256, 4.0, 22.629], [0.782, 9.41, 20.49], [7.757, 9.252, 22.625], [2.724, 6.365, 19.257], [4.256, 9.251, 22.627], [4.936, 1.723, 15.122], [2.505, 9.296, 24.585], [2.507, 0.166, 23.111], [0.758, 6.529, 22.821], [9.508, 0.166, 23.109], [6.008, 1.605, 24.635], [6.007, 4.046, 24.587], [9.408, 2.576, 20.655], [9.516, 0.029, 21.066], [7.758, 2.75, 24.211], [4.258, 1.278, 22.822], [2.457, 6.463, 17.351], [4.257, 6.527, 22.824], [7.756, 4.002, 22.627], [2.505, 4.045, 24.588], [7.666, 3.792, 20.499], [9.508, 5.415, 23.112], [7.939, 9.266, 20.504], [2.427, -0.072, 21.088], [2.526, 2.296, 16.652], [9.601, -0.06, 14.891], [4.18, 3.723, 20.53], [9.507, 4.044, 24.584], [2.594, 5.227, 21.013], [0.581, 3.023, 16.578], [6.008, 9.296, 24.584], [0.758, 3.787, 20.432], [9.443, 6.48, 19.428], [4.258, 2.75, 24.212], [7.639, 2.774, 18.475], [9.311, 4.316, 16.837], [4.324, 4.292, 15.876], [7.712, 3.982, 17.2], [5.099, 5.984, 15.696], [8.868, 8.655, 15.785], [4.605, 7.544, 19.624], [10.285, 1.749, 15.41], [6.68, 1.886, 14.604], [4.381, 9.468, 14.833], [2.037, 6.072, 15.72], [1.393, 4.49, 15.545], [8.053, 0.359, 19.119], [7.708, 0.556, 14.914], [5.9, 10.212, 17.286], [0.603, 9.694, 16.138], [4.149, 2.673, 16.355], [5.036, 2.49, 17.786], [0.3, 0.036, 18.94], [2.216, 8.14, 19.997], [6.889, 2.497, 13.167], [7.224, 3.104, 15.797], [6.11, 6.089, 14.508], [4.296, 5.01, 18.986], [9.645, 1.268, 19.409], [10.374, 8.196, 16.355], [4.79, 9.126, 16.55]]}, "run_times": ["melt and quench of 2 cells with the learned potential PET-MAD, 64 runs (171 atoms): 2,425 to 5,981 s each on 4 vCPUs (AMD EPYC, Intel Xeon).", "r²SCAN relaxation, 128 runs (171 atoms): 120 to 1,253 s each on 16 vCPUs (AMD EPYC, Intel Xeon).", "HSE06 single point, 4 runs (171 atoms): 640 to 1,909 s each on 16 vCPUs (AMD EPYC, Intel Xeon)."]}